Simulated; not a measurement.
{"material": "Ag(001) on TiSi-ended Ti₅Si₃(10−11) (Mn₅Si₃ structure)", "family": "metal films on silicides and a germanide", "design": {"metal": "Ag(001)", "substrate": "Ti5Si3(10-11):TiSi"}, "interface": "Ag(001) on TiSi-ended Ti₅Si₃(10−11) (Mn₅Si₃ structure)", "metal_structure": "fcc", "model": "A clean film on a clean face, at 0 K. It is strained to a common cell with at least six of its atoms to a layer, and never to a smaller one or a multiple of that, even where the two lattices match, so it usually meets the face at many different sites. The work of adhesion is the work to part them, or twice the metal's surface energy if that is less. The contact angle follows from it by the Young–Dupré equation.", "method": "r²SCAN+rVV10 with PAW at 450 eV, in the DFT code. The learned potential PET-MAD searched for the face's reconstruction and the film's placing, and DFT relaxed the lowest that it found, with the ceramic's lower half held and the film's outer layers rigid. There is no dipole correction. Each material's crystal and surface energy, and an insulator's band edges, were calculated once beforehand, and aren't among this design's timed runs.", "check_against_measurements": {"summary": "No measurement of wetting was found for these crystals, so the values are unchecked. On insulating oxides and halides, the same method's changes were 0.73 J/m² off, against 0.84 for predicting none.", "properties": {}}, "warnings": ["This face's ending names its highest atoms, or an ionic crystal's highest cation, which needn't make up its whole outer plane."], "caution": "Some of these results are doubtful; see the notes after them.", "work_of_adhesion_J_per_m2": 2.38, "work_to_part_J_per_m2": 2.38, "work_to_part_before_sides_relax_J_per_m2": 2.99, "work_to_part_by_PET_MAD_J_per_m2": 2.03, "given_back_as_sides_relax_J_per_m2": {"film": 0.53, "ceramic": 0.07}, "contact_angle_degrees": 33, "metal_surface_energy_J_per_m2": 1.29, "ceramic_surface_energy_mean_of_both_faces_J_per_m2": 2.6, "first_layer_above_highest_ceramic_atom_angstrom": 1.45, "first_layer_to_nearest_ceramic_atom": {"Ag–Ti": {"least_angstrom": 2.61, "mean_angstrom": 2.83, "film_atoms": 15, "film_atoms_near_the_least": 14, "near_means_within_angstrom": 0.35}, "Ag–Si": {"least_angstrom": 2.54, "mean_angstrom": 2.85, "film_atoms": 15, "film_atoms_near_the_least": 11, "near_means_within_angstrom": 0.35}}, "in_the_top_angstrom_of_a_cell_of_the_bare_face": "3 Ti and 3 Si", "area_angstrom2": 122.1, "film_principal_strains": [0.0428, -0.0603], "angle_as_laid_between_film_shortest_in_plane_bond_and_face_shortest_repeat_degrees": 23.8, "k_mesh": [3, 2, 1], "crystals": ["Ti₅Si₃ is indexed in P63/mcm, with a = 7.432 Å, c = 5.100 Å, as DFT relaxed it. It started from the Crystallography Open Database's entry 1541130, which PET-MAD relaxed first."], "structure_relaxed_by_PET_MAD": {"cell_angstrom": [[-5.95, 6.771, 0.0], [-12.077, -6.771, 0.0], [0.0, 0.0, 30.232]], "elements": ["Ti", "Ti", "Ti", "Ti", "Si", "Si", "Ti", "Ti", "Ti", "Ti", "Si", "Si", "Ti", "Ti", "Si", "Si", "Ti", "Ti", "Ti", "Ti", "Si", "Si", "Ti", "Ti", "Ti", "Ti", "Si", "Si", "Ti", "Ti", "Si", "Si", "Ti", "Ti", "Ti", "Ti", "Si", "Si", "Ti", "Ti", "Ti", "Ti", "Si", "Si", "Ti", "Ti", "Si", "Si", "Ti", "Ti", "Ti", "Ti", "Si", "Si", "Ti", "Ti", "Ti", "Ti", "Si", "Si", "Ti", "Ti", "Si", "Si", "Ti", "Ti", "Ti", "Ti", "Si", "Si", "Ti", "Ti", "Ti", "Ti", "Si", "Si", "Ti", "Ti", "Si", "Si", "Ti", "Ti", "Ti", "Ti", "Si", "Si", "Ti", "Ti", "Ti", "Ti", "Si", "Si", "Ti", "Ti", "Si", "Si", "Ag", "Ag", "Ag", "Ag", "Ag", "Ag", "Ag", "Ag", "Ag", "Ag", "Ag", "Ag", "Ag", "Ag", "Ag", "Ag", "Ag", "Ag", "Ag", "Ag", "Ag", "Ag", "Ag", "Ag", "Ag", "Ag", "Ag", "Ag", "Ag", "Ag", "Ag", "Ag", "Ag", "Ag", "Ag", "Ag", "Ag", "Ag", "Ag", "Ag", "Ag", "Ag", "Ag", "Ag", "Ag", "Ag", "Ag", "Ag", "Ag", "Ag", "Ag", "Ag", "Ag", "Ag", "Ag", "Ag", "Ag", "Ag", "Ag", "Ag"], "positions_angstrom": [[-3.651, 2.605, 5.5], [-12.665, 2.605, 5.5], [-10.896, -4.0, 5.7], [-7.832, 2.77, 5.7], [-3.85, 0.12, 5.846], [-12.864, 0.12, 5.846], [-1.268, 0.476, 5.846], [-10.282, 0.476, 5.846], [-5.739, 4.661, 6.399], [-8.802, -2.11, 6.399], [-7.718, 0.254, 6.165], [-16.731, 0.254, 6.165], [-14.76, -1.541, 6.44], [-5.746, -1.541, 6.44], [-13.372, -3.731, 6.533], [-10.308, 3.04, 6.533], [-5.732, 1.572, 7.215], [-14.746, 1.572, 7.215], [-11.75, -1.807, 7.283], [-8.686, 4.964, 7.283], [-4.104, 3.46, 7.873], [-7.168, -3.311, 7.873], [-2.686, 1.252, 7.895], [-11.7, 1.252, 7.895], [-11.771, -4.865, 8.243], [-8.707, 1.906, 8.243], [-9.792, -0.498, 8.226], [-6.728, 6.273, 8.226], [-16.212, -0.82, 8.548], [-7.198, -0.82, 8.548], [-13.636, -0.396, 8.6], [-4.622, -0.396, 8.6], [-6.443, 3.924, 9.23], [-9.506, -2.847, 9.23], [-13.966, -2.857, 9.218], [-10.902, 3.914, 9.218], [-6.73, 1.439, 9.786], [-9.794, -5.332, 9.786], [-4.148, 1.856, 9.914], [-13.162, 1.856, 9.914], [-11.693, -0.834, 10.229], [-2.68, -0.834, 10.229], [-1.565, 1.589, 10.231], [-10.578, 1.589, 10.231], [-17.672, -0.161, 10.554], [-8.658, -0.161, 10.554], [-4.212, 4.385, 10.652], [-7.276, -2.386, 10.652], [-11.707, -3.862, 11.249], [-8.634, 2.909, 11.243], [-14.65, -0.517, 11.22], [-5.626, -0.518, 11.224], [-10.059, -1.995, 11.822], [-6.992, 4.784, 11.838], [-5.604, 2.547, 11.909], [-8.682, -4.234, 11.888], [-14.65, -3.537, 12.27], [-11.579, 3.217, 12.228], [-3.681, 0.795, 12.255], [-12.704, 0.784, 12.232], [-1.098, 0.541, 12.596], [-10.106, 0.517, 12.564], [-7.522, 0.932, 12.637], [-10.601, -5.837, 12.657], [-12.382, -1.535, 13.288], [-3.37, -1.535, 13.28], [-4.777, 5.227, 13.249], [-7.84, -1.547, 13.214], [-12.716, -3.98, 13.921], [-9.648, 2.774, 13.864], [-7.093, 3.185, 13.939], [-10.149, -3.571, 13.918], [-5.591, 0.497, 14.229], [-14.608, 0.494, 14.223], [-4.484, 2.907, 14.28], [-7.537, -3.874, 14.207], [-2.565, 1.155, 14.613], [-11.58, 1.122, 14.549], [-10.13, -1.087, 14.628], [-7.072, 5.665, 14.606], [-14.636, -2.56, 15.291], [-5.594, -2.592, 15.176], [-8.517, 0.789, 15.172], [-11.572, -5.953, 15.259], [-12.956, -0.651, 15.771], [-3.983, -0.682, 15.802], [-11.558, -2.777, 16.048], [-8.585, 3.914, 16.089], [-5.456, 4.502, 16.219], [-8.393, -2.215, 16.118], [-6.574, 2.166, 16.238], [-9.587, -4.553, 16.215], [-4.011, 1.832, 16.637], [-13.005, 1.889, 16.532], [-13.489, -4.387, 16.688], [-10.434, 2.201, 16.549], [-19.643, -0.162, 17.043], [-21.47, 3.877, 18.335], [-23.798, 2.004, 18.702], [-24.44, -0.342, 16.95], [-28.059, -1.594, 18.415], [-29.404, -4.549, 18.217], [-23.409, 6.069, 18.632], [-25.613, 4.201, 18.616], [-26.576, 1.314, 18.087], [-29.474, 0.826, 18.556], [-31.105, -1.506, 18.209], [-21.984, -0.545, 18.488], [-23.799, -2.826, 18.15], [-32.426, 2.849, 18.525], [-33.385, -0.27, 16.923], [-17.592, 1.124, 20.699], [-19.41, 3.296, 20.329], [-21.664, 1.751, 20.48], [-23.748, -0.103, 20.586], [-25.74, -1.902, 20.339], [-27.951, -3.57, 20.68], [-21.389, 5.618, 20.514], [-23.619, 4.041, 20.646], [-25.727, 2.215, 20.676], [-27.621, 0.306, 20.596], [-29.825, -1.322, 20.635], [-25.738, 6.335, 20.472], [-27.698, 4.386, 20.571], [-29.748, 2.65, 20.642], [-31.77, 0.892, 20.421], [-19.694, 1.502, 22.694], [-21.677, 3.758, 22.694], [-23.696, 1.953, 22.694], [-25.715, 0.147, 22.694], [-27.734, -1.658, 22.694], [-29.752, -3.464, 22.694], [-23.66, 6.016, 22.694], [-25.679, 4.21, 22.694], [-27.698, 2.404, 22.694], [-29.717, 0.599, 22.694], [-31.736, -1.207, 22.694], [-21.713, -0.304, 22.694], [-23.732, -2.11, 22.694], [-31.7, 2.856, 22.694], [-33.719, 1.05, 22.694], [-17.693, 1.276, 24.732], [-19.676, 3.533, 24.732], [-21.695, 1.727, 24.732], [-23.714, -0.078, 24.732], [-25.733, -1.884, 24.732], [-27.751, -3.689, 24.732], [-21.659, 5.79, 24.732], [-23.678, 3.984, 24.732], [-25.697, 2.179, 24.732], [-27.716, 0.373, 24.732], [-29.735, -1.432, 24.732], [-25.662, 6.241, 24.732], [-27.68, 4.436, 24.732], [-29.699, 2.63, 24.732], [-31.718, 0.824, 24.732]]}, "structure_relaxed_by_DFT": {"cell_angstrom": [[-5.95, 6.771, 0.0], [-12.077, -6.771, 0.0], [0.0, 0.0, 30.232]], "elements": ["Ti", "Ti", "Ti", "Ti", "Si", "Si", "Ti", "Ti", "Ti", "Ti", "Si", "Si", "Ti", "Ti", "Si", "Si", "Ti", "Ti", "Ti", "Ti", "Si", "Si", "Ti", "Ti", "Ti", "Ti", "Si", "Si", "Ti", "Ti", "Si", "Si", "Ti", "Ti", "Ti", "Ti", "Si", "Si", "Ti", "Ti", "Ti", "Ti", "Si", "Si", "Ti", "Ti", "Si", "Si", "Ti", "Ti", "Ti", "Ti", "Si", "Si", "Ti", "Ti", "Ti", "Ti", "Si", "Si", "Ti", "Ti", "Si", "Si", "Ti", "Ti", "Ti", "Ti", "Si", "Si", "Ti", "Ti", "Ti", "Ti", "Si", "Si", "Ti", "Ti", "Si", "Si", "Ti", "Ti", "Ti", "Ti", "Si", "Si", "Ti", "Ti", "Ti", "Ti", "Si", "Si", "Ti", "Ti", "Si", "Si", "Ag", "Ag", "Ag", "Ag", "Ag", "Ag", "Ag", "Ag", "Ag", "Ag", "Ag", "Ag", "Ag", "Ag", "Ag", "Ag", "Ag", "Ag", "Ag", "Ag", "Ag", "Ag", "Ag", "Ag", "Ag", "Ag", "Ag", "Ag", "Ag", "Ag", "Ag", "Ag", "Ag", "Ag", "Ag", "Ag", "Ag", "Ag", "Ag", "Ag", "Ag", "Ag", "Ag", "Ag", "Ag", "Ag", "Ag", "Ag", "Ag", "Ag", "Ag", "Ag", "Ag", "Ag", "Ag", "Ag", "Ag", "Ag", "Ag", "Ag"], "positions_angstrom": [[-3.651, 2.605, 5.5], [-12.665, 2.605, 5.5], [-10.896, -4.0, 5.7], [-7.832, 2.77, 5.7], [-3.85, 0.12, 5.846], [-12.864, 0.12, 5.846], [-1.268, 0.476, 5.846], [-10.282, 0.476, 5.846], [-5.739, 4.661, 6.399], [-8.802, -2.11, 6.399], [-7.718, 0.254, 6.165], [-16.731, 0.254, 6.165], [-14.76, -1.541, 6.44], [-5.746, -1.541, 6.44], [-13.372, -3.731, 6.533], [-10.308, 3.04, 6.533], [-5.732, 1.572, 7.215], [-14.746, 1.572, 7.215], [-11.75, -1.807, 7.283], [-8.686, 4.964, 7.283], [-4.104, 3.46, 7.873], [-7.168, -3.311, 7.873], [-2.686, 1.252, 7.895], [-11.7, 1.252, 7.895], [-11.771, -4.865, 8.243], [-8.707, 1.906, 8.243], [-9.792, -0.498, 8.226], [-6.728, 6.273, 8.226], [-16.212, -0.82, 8.548], [-7.198, -0.82, 8.548], [-13.636, -0.396, 8.6], [-4.622, -0.396, 8.6], [-6.443, 3.924, 9.23], [-9.506, -2.847, 9.23], [-13.966, -2.857, 9.218], [-10.902, 3.914, 9.218], [-6.73, 1.439, 9.786], [-9.794, -5.332, 9.786], [-4.148, 1.856, 9.914], [-13.162, 1.856, 9.914], [-11.693, -0.834, 10.229], [-2.68, -0.834, 10.229], [-1.565, 1.589, 10.231], [-10.578, 1.589, 10.231], [-17.672, -0.161, 10.554], [-8.658, -0.161, 10.554], [-4.212, 4.385, 10.652], [-7.276, -2.386, 10.652], [-11.695, -3.87, 11.251], [-8.625, 2.905, 11.238], [-14.648, -0.519, 11.202], [-5.627, -0.52, 11.206], [-10.063, -1.995, 11.84], [-7.002, 4.788, 11.86], [-5.605, 2.55, 11.903], [-8.68, -4.236, 11.88], [-14.644, -3.547, 12.258], [-11.576, 3.206, 12.214], [-3.682, 0.788, 12.248], [-12.701, 0.775, 12.232], [-1.091, 0.55, 12.59], [-10.097, 0.524, 12.555], [-7.506, 0.921, 12.63], [-10.584, -5.852, 12.643], [-12.372, -1.536, 13.296], [-3.37, -1.529, 13.288], [-4.764, 5.211, 13.224], [-7.82, -1.564, 13.186], [-12.717, -3.978, 13.938], [-9.651, 2.775, 13.869], [-7.082, 3.162, 13.937], [-10.131, -3.6, 13.918], [-5.572, 0.48, 14.211], [-14.59, 0.48, 14.197], [-4.473, 2.888, 14.261], [-7.513, -3.899, 14.181], [-2.564, 1.128, 14.593], [-11.562, 1.078, 14.547], [-10.092, -1.109, 14.592], [-7.057, 5.657, 14.584], [-14.627, -2.564, 15.242], [-5.587, -2.579, 15.139], [-8.499, 0.79, 15.152], [-11.548, -5.948, 15.224], [-12.976, -0.655, 15.77], [-3.989, -0.685, 15.814], [-11.521, -2.745, 16.024], [-8.56, 3.93, 16.046], [-5.413, 4.476, 16.186], [-8.335, -2.254, 16.078], [-6.559, 2.156, 16.243], [-9.578, -4.573, 16.22], [-3.974, 1.856, 16.621], [-12.98, 1.89, 16.51], [-13.455, -4.373, 16.627], [-10.406, 2.232, 16.505], [-19.625, -0.15, 17.009], [-21.487, 3.925, 18.307], [-23.78, 1.999, 18.653], [-24.443, -0.335, 16.922], [-28.02, -1.583, 18.326], [-29.424, -4.55, 18.163], [-23.422, 6.091, 18.584], [-25.589, 4.205, 18.556], [-26.554, 1.326, 18.021], [-29.424, 0.824, 18.499], [-31.103, -1.488, 18.172], [-21.974, -0.555, 18.425], [-23.854, -2.8, 18.122], [-32.449, 2.843, 18.468], [-33.406, -0.287, 16.882], [-17.647, 1.166, 20.64], [-19.466, 3.361, 20.305], [-21.65, 1.723, 20.395], [-23.749, -0.11, 20.5], [-25.715, -1.949, 20.317], [-27.939, -3.592, 20.607], [-21.457, 5.705, 20.479], [-23.6, 4.02, 20.566], [-25.724, 2.224, 20.599], [-27.58, 0.283, 20.506], [-29.775, -1.346, 20.552], [-25.736, 6.319, 20.393], [-27.686, 4.386, 20.496], [-29.715, 2.635, 20.571], [-31.711, 0.856, 20.319], [-19.684, 1.497, 22.582], [-21.668, 3.754, 22.582], [-23.687, 1.948, 22.582], [-25.705, 0.143, 22.582], [-27.724, -1.663, 22.582], [-29.743, -3.468, 22.582], [-23.651, 6.011, 22.582], [-25.67, 4.205, 22.582], [-27.689, 2.4, 22.582], [-29.708, 0.594, 22.582], [-31.726, -1.212, 22.582], [-21.703, -0.309, 22.582], [-23.722, -2.114, 22.582], [-31.691, 2.851, 22.582], [-33.71, 1.046, 22.582], [-17.683, 1.271, 24.62], [-19.667, 3.528, 24.62], [-21.686, 1.722, 24.62], [-23.704, -0.083, 24.62], [-25.723, -1.889, 24.62], [-27.742, -3.694, 24.62], [-21.65, 5.785, 24.62], [-23.669, 3.98, 24.62], [-25.688, 2.174, 24.62], [-27.706, 0.368, 24.62], [-29.725, -1.437, 24.62], [-25.652, 6.236, 24.62], [-27.671, 4.431, 24.62], [-29.69, 2.625, 24.62], [-31.708, 0.82, 24.62]]}, "notes_on_the_results": {"warnings": ["The first layer's atoms have moved sideways against one another by 0.8 Å in rms, so that layer has turned or rearranged under the rest of the film, and the results are for that structure. In PET-MAD this placing takes 2.03 J/m² to part, against a median of 1.91 for all 16.", "In every placing that PET-MAD tried, some atom left its layer, so this interface is not abrupt."]}, "run_times": ["search of a film's placings with PET-MAD (156 atoms): 229 s on 16 vCPUs (AMD EPYC).", "r²SCAN+rVV10 relaxation of a slab, 6 runs (60 to 156 atoms): 32 to 1,878 s each on 16 vCPUs (AMD EPYC, Intel Xeon)."]}